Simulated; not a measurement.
{"formula": "LaAu3Sc4O12", "space_group": "Im-3", "property": "orbital make-up of the electronic states", "method": {"name": "r²SCAN, with Löwdin's projections of the states", "program": "our DFT code", "known_error": "In our tests on 61 crystals, our DFT code and VASP agreed within 0.05 eV on a centre and 1 point on a share nine times in ten, but another choice of orbitals often changes a share by 10 to 60% of itself, and typically moves a centre by 0.1 eV, or by 0.3 for an early metal's d and 0.7 for a metal's p."}, "notes": ["Our DFT code projects the states on free atoms' orbitals, made orthogonal by Löwdin's method, and our own script averages over energy, so counts and shares are approximate.", "A shell's centre is the mean energy of the middle 80% of its filled states, over all its element's atoms, and its marks are the means around their 10% and 90% points. Its count includes its share of the bonds, so a formally empty shell has one too.", "What a shell has below the lowest energy that is counted, as in the 2s bands of N, O and F, is left out, so its count can be short.", "Energies are from the valence-band top, and states are counted down to −12 eV. A shell may have gaps between its marks, so its centre is a mean and needn't be a level. Weight in a distant band can pull a mark far out, and the centre too.", "The shares of the highest filled and the lowest empty state are means over any states that are degenerate with them. Those within 0.3 eV can differ, since a flatter band nearby can outweigh that state.", "The rest of the states lies in shells that aren't named, such as most elements' outer s, or in no orbital, as between the atoms. Most metals' empty p shells aren't projected on, so their neighbours' counts and shares take in part of that weight.", "The d shells of La and Sc are wide enough to take in part of the neighbours' states, so their weight in the filled states can be too high.", "The f shell of La is empty in the free atom, so its count is mixed in from other states, and its weight in the filled states depends much on the projection.", "These states are calculated without spin–orbit coupling, which would split Au 5d.", "The remaining notes are on the crystal's structure and ground state.", "In our tests on compounds of Rh, Ir, Pd, Pt or Au with oxygen or a halogen, the gap in r²SCAN was typically 30 to 50% narrower than HSE06's, which may itself be too wide."], "values": {"filled_shells": {"La 5d": {"electrons_per_atom": 1.1, "centre_eV": -2.51, "lower_mark_eV": -5.4, "upper_mark_eV": -0.5}, "La 4f": {"electrons_per_atom": 0.2, "centre_eV": -1.56, "lower_mark_eV": -4.3, "upper_mark_eV": -0.3}, "Au 5d": {"electrons_per_atom": 8.8, "centre_eV": -3.38, "lower_mark_eV": -5.6, "upper_mark_eV": -0.6}, "Sc 3d": {"electrons_per_atom": 1.2, "centre_eV": -2.8, "lower_mark_eV": -5.1, "upper_mark_eV": -0.9}, "O 2p": {"electrons_per_atom": 4.9, "centre_eV": -2.38, "lower_mark_eV": -5.1, "upper_mark_eV": -0.5}}, "shares_within_0.3_eV_of_the_valence_band_top_percent": {"O 2p": 64, "Au 5d": 28, "Sc 3d": 2, "La 5d": 1, "the rest": 4}, "shares_within_0.3_eV_of_the_conduction_band_bottom_percent": {"O 2p": 38, "Au 5d": 37, "Sc 3d": 15, "La 5d": 3, "the rest": 7}, "shares_of_the_highest_filled_state_percent": {"O 2p": 64, "Au 5d": 30, "Sc 3d": 1, "La 4f": 1, "the rest": 4}, "shares_of_the_lowest_empty_state_percent": {"Au 5d": 38, "O 2p": 32, "Sc 3d": 20, "La 5d": 3, "the rest": 7}}, "structure": {"cell": {"a": 7.845}, "sites": [["La", "2a", 0, 0, 0], ["Au", "6b", 0, 0.5, 0.5], ["Sc", "8c", 0.25, 0.25, 0.25], ["O", "24g", 0, 0.1654, 0.3018]], "relaxed_in": "r²SCAN", "starting_structure": "a calculated one from the Alexandria database"}, "ground_state": {"method": "r²SCAN", "program": "our DFT code", "energy_above_hull_meV_per_atom": 0, "magnetic_order": "none"}, "run_times": {"this_property": ["Our DFT code, r²SCAN single point with density of states (20 atoms, 5×5×5 k-mesh, 10×10×10 k-mesh for the density of states): 12 s on 16 vCPUs (AMD EPYC)."]}}